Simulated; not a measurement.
{"formula": "AgPuRuO6", "space_group": "C2/c", "property": "orbital make-up of the electronic states", "method": {"name": "r²SCAN+U (U = 1 eV on Pu), with Löwdin's projections of the states", "program": "dft", "known_error": "We haven't tested it with a U on an f shell, and without a U another choice of orbitals often changes a share by 10 to 60% of itself, and typically moves a centre by 0.1 eV, or by 0.3 for an early metal's d and 0.7 for a metal's p."}, "notes": ["The DFT code projects the states on free atoms' orbitals, made orthogonal by Löwdin's method, and our own script averages over energy, so counts and shares are approximate.", "A shell's centre is the mean energy of the middle 80% of its filled states, over all its element's atoms, and its marks are the means around their 10% and 90% points. Its count includes its share of the bonds, so a formally empty shell has one too.", "What a shell has below the lowest energy that is counted, as in the 2s bands of N, O and F, is left out, so its count can be short.", "Energies are from the valence-band top, and states are counted down to −12 eV. A shell may have gaps between its marks, so its centre is a mean and needn't be a level. Weight in a distant band can pull a mark far out, and the centre too.", "The U lowers the filled states of the shell that it acts on and raises the empty ones, so these figures depend on its size.", "In reality the 5f states of Pu are much changed by spin–orbit coupling and by correlation, which are left out, so their figures are only a rough guide.", "The shares of the highest filled and the lowest empty state are means over any states that are degenerate with them. Those within 0.3 eV can differ, since a flatter band nearby can outweigh that state.", "The rest of the states lies in shells that aren't named, such as most elements' outer s, or in no orbital, as between the atoms. Most metals' empty p shells aren't projected on, so their neighbours' counts and shares take in part of that weight.", "The d shell of Pu is wide enough to take in part of the neighbours' states, so its weight in the filled states can be too high.", "The remaining notes are on the crystal's structure and ground state.", "The magnetic orders were compared without spin–orbit coupling, which is strong on Ru, and can change which is lowest.", "r²SCAN+U can choose the wrong magnetic order, or give one to a crystal that really has none."], "caution": "The crystal's structure or ground state is in some doubt; see the notes after the results.", "structure": {"cell": {"a": 5.165, "b": 9.941, "c": 9.347, "beta": 90.61}, "sites": [["Ag", "4a", 0, 0, 0], ["Pu", "4e", 0, 0.3013, 0.25], ["Ru", "4e", 0, 0.6242, 0.25], ["O", "8f", 0.1583, 0.49, 0.3604], ["O", "8f", 0.1795, 0.2213, 0.8576], ["O", "8f", 0.2017, 0.1446, 0.3722]], "relaxed_in": "r²SCAN+U (U = 1 eV on Pu)", "starting_structure": "a calculated one from the Alexandria database"}, "values": {"filled_shells": {"Ag 4d": {"electrons_per_atom": 9.4, "centre_eV": -3.04, "lower_mark_eV": -5.2, "upper_mark_eV": -1.3}, "Pu 6d": {"electrons_per_atom": 1.4, "centre_eV": -4.38, "lower_mark_eV": -6.3, "upper_mark_eV": -1.9}, "Pu 5f": {"electrons_per_atom": 4.8, "centre_eV": -1.85, "lower_mark_eV": -4.0, "upper_mark_eV": -0.7}, "Ru 4d": {"electrons_per_atom": 5.6, "centre_eV": -4.41, "lower_mark_eV": -6.5, "upper_mark_eV": -0.6}, "O 2p": {"electrons_per_atom": 4.7, "centre_eV": -3.51, "lower_mark_eV": -6.0, "upper_mark_eV": -1.2}}, "shares_within_0.3_eV_of_the_valence_band_top_percent": {"O 2p": 48, "Ru 4d": 23, "Ag 4d": 13, "Pu 5f": 12, "Pu 6d": 1, "the rest": 4}, "shares_within_0.3_eV_of_the_conduction_band_bottom_percent": {"O 2p": 40, "Ag 4d": 32, "Ru 4d": 14, "Pu 5f": 7, "Pu 6d": 1, "the rest": 6}, "shares_of_the_highest_filled_state_percent": {"O 2p": 49, "Ru 4d": 24, "Pu 5f": 13, "Ag 4d": 9, "Pu 6d": 1, "the rest": 4}, "shares_of_the_lowest_empty_state_percent": {"Ag 4d": 40, "O 2p": 36, "Pu 5f": 9, "Ru 4d": 8, "Pu 6d": 1, "the rest": 7}}, "ground_state": {"method": "r²SCAN+U", "program": "dft", "energy_above_hull_meV_per_atom": 90, "magnetic_order": "antiferromagnetic"}, "notes_on_the_results": {"notes": ["The remaining notes are on the crystal's structure and ground state.", "The crystal's relaxation began in space group P-31c with 18 atoms in the primitive cell, and didn't keep that symmetry.", "The ground state's moments on plutonium are the spins alone, without the orbital moments that spin–orbit coupling brings. The real moments on plutonium, and their order, may be quite different, or they may vanish.", "The electrons with a U may settle in several states, and this is the lowest that a search found in this cell. An order of f orbitals can distort a crystal far more here than it really does.", "The ground state's band edges weren't searched for again with spin–orbit coupling, so its gap with that may be too wide.", "The crystal has moments on Ru, which has no U, and in our tests on such compounds so narrow a gap in r²SCAN+U was typically a seventh of HSE06's."]}, "run_times": {"this_property": ["r²SCAN+U single point with density of states (36 atoms, 54 k-points, 396-point k-mesh for the density of states, spin-polarised): 13 min on 16 vCPUs (Intel Xeon)."]}}